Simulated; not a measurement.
{"formula": "InAlP2S8", "space_group": "P222", "property": "dielectric response", "method": {"name": "r²SCAN perturbation theory for the field, and r²SCAN+rVV10 finite displacements for the vibrations, at 0 K", "program": "dft", "known_error": "In our tests against measurements, in r²SCAN, electronic permittivities of main-group and closed-shell compounds were typically 4% too high (65 crystals), and static ones under 20 were 4% off (85, mostly measured at room temperature)."}, "notes": ["The indices and the reflectance, at normal incidence, hold well below the gap and above the vibrations, and the polarisability is by Clausius and Mossotti's relation. A single permittivity is a mean over directions, and the single index and the reflectance follow from the mean electronic permittivity. The principal indices are listed lowest first, and the birefringence is their spread.", "Tensors have x along a and y in the plane of a and b, and a Born tensor is that of the atom at its site's listed position, with a row for each direction of the field. An element's sites are numbered in the structure's order.", "The listed frequencies are harmonic, at Γ and transverse, with each degenerate set given once. Stability away from Γ wasn't calculated.", "The remaining notes are on the crystal's structure and ground state.", "The gap in r²SCAN+rVV10 is typically 20 to 30% too narrow, by our tests."], "caution": "Some of these results are doubtful; see the notes after them.", "values": {"static_permittivity": 5.3, "electronic_permittivity": 3.89, "ionic_permittivity": 1.42, "refractive_index": 1.97, "principal_refractive_indices": [1.907, 1.981, 2.024], "birefringence": 0.117, "reflectance_below_the_gap": 0.107, "electronic_polarisability_Å3_per_formula_unit": 38.0, "static_permittivity_tensor": [[5.67, 0, 0], [0, 5.76, 0], [0, 0, 4.48]], "electronic_permittivity_tensor": [[3.92, 0, 0], [0, 4.1, 0], [0, 0, 3.64]], "born_charges_e": [{"site": "In", "mean": 2.44, "tensor": [[1.35, 0, 0], [0, 4.48, 0], [0, 0, 1.49]]}, {"site": "Al", "mean": 2.11, "tensor": [[3.82, 0, 0], [0, 0.88, 0], [0, 0, 1.61]]}, {"site": "P1", "mean": 2.39, "tensor": [[1.44, 0, 0], [0, 4.03, 0], [0, 0, 1.7]]}, {"site": "P2", "mean": 2.42, "tensor": [[4.19, 0, 0], [0, 1.33, 0], [0, 0, 1.73]]}, {"site": "S1", "mean": -1.19, "tensor": [[-0.72, 0.14, -0.26], [0.37, -2.05, 0.36], [-0.33, 0.1, -0.8]]}, {"site": "S2", "mean": -1.15, "tensor": [[-1.98, -0.18, 0.17], [-0.16, -0.63, 0.28], [0.14, 0.43, -0.83]]}], "infrared_active_frequencies_cm-1": [34, 38, 52, 62, 66, 85, 89, 130, 136, 195, 196, 210, 217, 249, 304, 305, 341, 367, 380, 404, 450, 528, 530, 534, 561, 585, 595], "permittivity_that_each_adds": [0.02, 0.05, 0.0, 0.06, 0.14, 0.01, 0.05, 0.05, 0.02, 0.0, 0.0, 0.0, 0.0, 0.24, 0.0, 0.0, 0.01, 0.13, 0.01, 0.0, 0.38, 0.05, 0.09, 0.03, 0.03, 0.04, 0.01], "other_optical_frequencies_cm-1": [137, 150, 334, 350, 408, 425], "highest_polar_longitudinal_frequency_cm-1": 599}, "structure": {"cell": {"a": 5.658, "b": 6.095, "c": 9.413}, "sites": [["In", "1a", 0, 0, 0], ["Al", "1g", 0, 0.5, 0.5], ["P", "1c", 0, 0.5, 0], ["P", "1h", 0.5, 0.5, 0.5], ["S", "4u", 0.2125, 0.2977, 0.122], ["S", "4u", 0.276, 0.3012, 0.6146]], "relaxed_in": "r²SCAN+rVV10", "starting_structure": "a calculated one, made by putting other elements into a structure from the Materials Project or the Crystallography Open Database and relaxing it with the learned potential PET-OMat"}, "ground_state": {"method": "r²SCAN+rVV10", "program": "dft", "energy_above_hull_meV_per_atom": 67, "magnetic_order": "none"}, "notes_on_the_results": {"notes": ["Of the 1.42 that the ions add to the mean permittivity, 0.38 comes from the vibration at 450 cm⁻¹ (kinetic energy 44% Al, 32% S and 24% P), 0.24 from that at 249 cm⁻¹ (47% S and 45% In) and 0.14 from that at 66 cm⁻¹ (55% S, 33% In and 11% P). The polar vibrations' mean frequency, weighted by what each adds and taken over inverse squares, is 116 cm⁻¹. That leaves out those under 38 cm⁻¹, which together add only 0.02.", "The lowest optical vibration's kinetic energy is 71% S and 12% In, and the highest one's 48% P, 27% S and 25% Al.", "In this method a strain lowers the structure's energy, so it is mechanically unstable, and these values are for it undistorted."]}, "run_times": {"this_property": ["r²SCAN+rVV10 finite-difference Γ-point phonons with their ground state (12 atoms, 48 k-points): 58 s on 16 vCPUs (AMD EPYC).", "r²SCAN DFPT permittivity and Born charges with their ground state (12 atoms, 48 k-points, further k-points of its own for the field's response): 12 s on 16 vCPUs (AMD EPYC).", "Together these used 19 vCPU-minutes."]}}